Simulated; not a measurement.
{"material": "Pd(001) on TiO₂(101) (anatase structure)", "family": "metal films on oxides and halides", "design": {"metal": "Pd(001)", "substrate": "anatase(101)"}, "interface": "Pd(001) on TiO₂(101) (anatase structure)", "metal_structure": "fcc", "model": "A clean film on a clean face, at 0 K. It is strained to a common cell with at least six of its atoms to a layer, and never to a smaller one or a multiple of that, even where the two lattices match, so it usually meets the face at many different sites. The work of adhesion is the work to part them, or twice the metal's surface energy if that is less. The contact angle follows from it by the Young–Dupré equation.", "method": "r²SCAN+rVV10 with PAW at 450 eV, in the DFT code. The learned potential PET-MAD searched for the face's reconstruction and the film's placing, and DFT relaxed the lowest that it found, with the ceramic's lower half held and the film's outer layers rigid. There is no dipole correction. Each material's crystal and surface energy, and an insulator's band edges, were calculated once beforehand, and aren't among this design's timed runs.", "check_against_measurements": {"summary": "The work of adhesion was compared with published wetting, mostly read at second hand (Harding 1970, Ogino 1973, Li 1992, Gladkikh 2015, and others). Nearly all is of liquid drops, whose works were divided by 0.78, the median ratio of the liquids' measured tensions to the calculated surface energies. On 46 pairs, changes were 0.73 J/m² off, against 0.84 for predicting none, but changes of substrate alone were no better than predicting none, and Fe, Co and Ni on silica came out about 1 J/m² too low. So the least change is supported only for a change of metal. A single contact angle, fitted to all pairs, does better, at 0.60. Pairs that reacted in the laboratory were left out, though some are allowed here, such as Ti on MgO. The angle was not scored, and the height and the barrier are unchecked. Three pairs that were found later, on Y₂O₃ and BaTiO₃, were missed by 0.4 to 0.6 J/m², and leave those figures nearly as they are. Only 16 of the listed crystals were compared, so the rest are unchecked, as are films of Sb, Bi and compounds.", "properties": {"work of adhesion": {"bar": "missed, with an error in a change of 0.73 J/m² where at most 0.45 was allowed, and 73% of signs right where 80% were needed", "least_change_taken_as_resolved": "0.8 J/m²"}}, "failed": {"a work of adhesion's change between two substrates": "an error in a change of 0.68 J/m², against a bar of 0.45 and 0.60 for predicting no change"}}, "warnings": ["A barrier below about 1 eV may be no barrier at all, since r²SCAN's Fermi level stops near its own conduction edge, which lies up to 0.8 eV below HSE06's.", "There is no Hubbard U, and no spin unless the metal is a magnet, so electrons that pass to the oxide's cations are poorly described."], "work_of_adhesion_J_per_m2": 1.05, "work_to_part_J_per_m2": 1.05, "work_to_part_before_sides_relax_J_per_m2": 1.29, "work_to_part_by_PET_MAD_J_per_m2": 0.61, "contact_angle_degrees": 120, "metal_surface_energy_J_per_m2": 2.1, "ceramic_surface_energy_mean_of_both_faces_J_per_m2": 0.91, "first_layer_above_highest_ceramic_atom_angstrom": 1.75, "first_layer_to_nearest_ceramic_atom": {"Pd–O": {"least_angstrom": 2.04, "mean_angstrom": 2.44}, "Pd–Ti": {"least_angstrom": 2.63, "mean_angstrom": 3.12}}, "in_the_top_angstrom_of_a_cell_of_the_bare_face": "2 O and 1 Ti", "area_angstrom2": 77.4, "film_principal_strains": [0.0319, -0.0097], "angle_as_laid_between_film_shortest_in_plane_bond_and_face_shortest_repeat_degrees": 21.2, "k_mesh": [5, 2, 1], "electron_barrier_with_HSE06_edges_eV": 0.48, "ceramic_HSE06_gap_on_its_mesh_eV": 3.67, "barrier_range_over_the_middle_atoms_eV": 0.17, "barrier_definition": "The bulk's HSE06 conduction edge, lined up on the electrostatic potential at the slab's middle atoms, less the slab's r²SCAN+rVV10 Fermi level. The range is the span of those atoms' line-ups. That span is between single sites of a thin, relaxed slab, and isn't the mean's error. In 173 test designs the innermost atoms alone moved the mean by at most about 0.25 eV.", "bulk_HSE06_and_r2SCAN_edges_seconds_on_16_CPUs": 140, "structure_relaxed_by_PET_MAD": {"cell_angstrom": [[-4.156, 3.543, 0.0], [-9.377, -10.629, 0.0], [0.0, 0.0, 28.013]], "elements": ["O", "O", "O", "O", "Ti", "Ti", "Ti", "Ti", "O", "O", "O", "O", "O", "O", "O", "O", "Ti", "Ti", "Ti", "Ti", "O", "O", "O", "O", "O", "O", "O", "O", "Ti", "Ti", "Ti", "Ti", "O", "O", "O", "O", "O", "O", "O", "O", "Ti", "Ti", "Ti", "Ti", "O", "O", "O", "O", "O", "O", "O", "O", "Ti", "Ti", "Ti", "Ti", "O", "O", "O", "O", "O", "O", "O", "O", "Ti", "Ti", "Ti", "Ti", "O", "O", "O", "O", "Pd", "Pd", "Pd", "Pd", "Pd", "Pd", "Pd", "Pd", "Pd", "Pd", "Pd", "Pd", "Pd", "Pd", "Pd", "Pd", "Pd", "Pd", "Pd", "Pd", "Pd", "Pd", "Pd", "Pd", "Pd", "Pd", "Pd", "Pd", "Pd", "Pd", "Pd", "Pd", "Pd", "Pd", "Pd", "Pd", "Pd", "Pd", "Pd", "Pd"], "positions_angstrom": [[-8.068, -5.076, 5.5], [-6.762, -1.533, 5.5], [-9.373, -8.618, 5.5], [-5.457, 2.01, 5.5], [-9.578, -4.518, 6.312], [-4.117, -4.518, 6.312], [-10.883, -8.061, 6.312], [-2.812, -0.976, 6.312], [-10.72, -6.11, 6.119], [-9.415, -2.567, 6.119], [-2.648, 0.976, 6.119], [-3.954, -2.567, 6.119], [-7.262, -7.383, 6.902], [-5.957, -3.84, 6.902], [-12.723, -7.383, 6.902], [-4.652, -0.298, 6.902], [-8.262, -9.027, 6.95], [-6.956, -5.484, 6.95], [-4.346, 1.602, 6.95], [-5.651, -1.941, 6.95], [-8.734, -4.829, 7.853], [-7.429, -1.286, 7.853], [-10.04, -8.372, 7.853], [-1.968, -1.286, 7.853], [-12.087, -5.606, 8.957], [-6.627, -5.606, 8.957], [-4.016, 1.48, 8.957], [-5.321, -2.063, 8.957], [-8.311, -4.986, 9.723], [-7.006, -1.443, 9.723], [-9.616, -8.528, 9.723], [-1.545, -1.443, 9.723], [-9.312, -6.629, 9.87], [-8.007, -3.086, 9.87], [-1.241, 0.457, 9.87], [-6.702, 0.457, 9.87], [-10.065, -4.343, 10.425], [-4.603, -4.341, 10.411], [-11.368, -7.881, 10.416], [-3.292, -0.795, 10.417], [-11.095, -5.971, 10.522], [-5.634, -5.975, 10.508], [-3.017, 1.116, 10.501], [-4.319, -2.435, 10.501], [-8.602, -8.907, 11.339], [-7.297, -5.365, 11.33], [-4.67, 1.724, 11.336], [-5.988, -1.819, 11.32], [-10.688, -6.136, 12.493], [-9.379, -2.582, 12.453], [-2.569, 0.97, 12.457], [-3.904, -2.589, 12.438], [-8.249, -9.029, 13.309], [-6.955, -5.492, 13.3], [-4.321, 1.576, 13.298], [-5.651, -1.945, 13.264], [-7.982, -7.126, 13.39], [-6.658, -3.58, 13.365], [-13.403, -7.14, 13.404], [-5.357, -0.035, 13.343], [-8.68, -4.843, 14.092], [-7.367, -1.304, 14.079], [-9.99, -8.4, 14.156], [-1.88, -1.327, 14.141], [-9.772, -6.458, 14.051], [-8.453, -2.916, 13.984], [-1.683, 0.61, 13.992], [-2.991, -2.917, 13.981], [-11.37, -5.844, 14.871], [-5.897, -5.856, 14.816], [-3.287, 1.108, 14.821], [-4.572, -2.296, 14.775], [-16.62, -10.902, 16.699], [-14.753, -8.842, 16.677], [-12.841, -6.783, 16.703], [-10.96, -4.605, 16.69], [-18.346, -13.142, 16.697], [-18.831, -9.244, 16.708], [-16.868, -7.121, 16.704], [-14.893, -5.012, 16.693], [-13.068, -2.882, 16.727], [-20.534, -11.444, 16.719], [-18.577, -11.186, 18.66], [-16.722, -9.008, 18.625], [-14.814, -6.934, 18.639], [-12.959, -4.82, 18.642], [-11.055, -2.731, 18.637], [-16.506, -12.966, 18.626], [-14.667, -10.812, 18.646], [-12.747, -8.712, 18.637], [-10.874, -6.579, 18.649], [-8.975, -4.47, 18.647], [-16.603, -11.011, 20.567], [-14.728, -8.885, 20.567], [-12.852, -6.759, 20.567], [-10.977, -4.634, 20.567], [-18.478, -13.136, 20.567], [-18.681, -9.239, 20.567], [-16.805, -7.114, 20.567], [-14.93, -4.988, 20.567], [-13.055, -2.862, 20.567], [-20.556, -11.365, 20.567], [-18.58, -11.188, 22.513], [-16.704, -9.062, 22.513], [-14.829, -6.936, 22.513], [-12.954, -4.811, 22.513], [-11.078, -2.685, 22.513], [-16.502, -12.959, 22.513], [-14.626, -10.834, 22.513], [-12.751, -8.708, 22.513], [-10.876, -6.582, 22.513], [-9.0, -4.456, 22.513]]}, "structure_relaxed_by_DFT": {"cell_angstrom": [[-4.156, 3.543, 0.0], [-9.377, -10.629, 0.0], [0.0, 0.0, 28.013]], "elements": ["O", "O", "O", "O", "Ti", "Ti", "Ti", "Ti", "O", "O", "O", "O", "O", "O", "O", "O", "Ti", "Ti", "Ti", "Ti", "O", "O", "O", "O", "O", "O", "O", "O", "Ti", "Ti", "Ti", "Ti", "O", "O", "O", "O", "O", "O", "O", "O", "Ti", "Ti", "Ti", "Ti", "O", "O", "O", "O", "O", "O", "O", "O", "Ti", "Ti", "Ti", "Ti", "O", "O", "O", "O", "O", "O", "O", "O", "Ti", "Ti", "Ti", "Ti", "O", "O", "O", "O", "Pd", "Pd", "Pd", "Pd", "Pd", "Pd", "Pd", "Pd", "Pd", "Pd", "Pd", "Pd", "Pd", "Pd", "Pd", "Pd", "Pd", "Pd", "Pd", "Pd", "Pd", "Pd", "Pd", "Pd", "Pd", "Pd", "Pd", "Pd", "Pd", "Pd", "Pd", "Pd", "Pd", "Pd", "Pd", "Pd", "Pd", "Pd", "Pd", "Pd"], "positions_angstrom": [[-8.068, -5.076, 5.5], [-6.762, -1.533, 5.5], [-9.373, -8.618, 5.5], [-5.457, 2.01, 5.5], [-9.578, -4.518, 6.312], [-4.117, -4.518, 6.312], [-10.883, -8.061, 6.312], [-2.812, -0.976, 6.312], [-10.72, -6.11, 6.119], [-9.415, -2.567, 6.119], [-2.648, 0.976, 6.119], [-3.954, -2.567, 6.119], [-7.262, -7.383, 6.902], [-5.957, -3.84, 6.902], [-12.723, -7.383, 6.902], [-4.652, -0.298, 6.902], [-8.262, -9.027, 6.95], [-6.956, -5.484, 6.95], [-4.346, 1.602, 6.95], [-5.651, -1.941, 6.95], [-8.734, -4.829, 7.853], [-7.429, -1.286, 7.853], [-10.04, -8.372, 7.853], [-1.968, -1.286, 7.853], [-12.087, -5.606, 8.957], [-6.627, -5.606, 8.957], [-4.016, 1.48, 8.957], [-5.321, -2.063, 8.957], [-8.311, -4.986, 9.723], [-7.006, -1.443, 9.723], [-9.616, -8.528, 9.723], [-1.545, -1.443, 9.723], [-9.312, -6.629, 9.87], [-8.007, -3.086, 9.87], [-1.241, 0.457, 9.87], [-6.702, 0.457, 9.87], [-10.069, -4.343, 10.423], [-4.607, -4.341, 10.407], [-11.372, -7.879, 10.421], [-3.297, -0.795, 10.41], [-11.087, -5.974, 10.559], [-5.628, -5.977, 10.53], [-3.011, 1.113, 10.52], [-4.312, -2.439, 10.523], [-8.625, -8.902, 11.327], [-7.316, -5.358, 11.317], [-4.685, 1.733, 11.32], [-6.006, -1.816, 11.306], [-10.73, -6.115, 12.509], [-9.412, -2.576, 12.448], [-2.596, 0.96, 12.451], [-3.932, -2.583, 12.435], [-8.269, -9.024, 13.279], [-6.986, -5.494, 13.274], [-4.341, 1.576, 13.269], [-5.677, -1.938, 13.238], [-8.035, -7.12, 13.374], [-6.685, -3.574, 13.36], [-13.438, -7.137, 13.387], [-5.402, -0.022, 13.299], [-8.713, -4.835, 14.068], [-7.405, -1.299, 14.062], [-10.046, -8.399, 14.161], [-1.884, -1.332, 14.172], [-9.791, -6.461, 14.132], [-8.472, -2.92, 14.001], [-1.702, 0.606, 14.014], [-3.005, -2.924, 14.009], [-11.441, -5.832, 14.865], [-5.95, -5.864, 14.788], [-3.339, 1.086, 14.79], [-4.593, -2.242, 14.74], [-16.605, -10.93, 16.615], [-14.789, -8.834, 16.582], [-12.863, -6.791, 16.608], [-10.981, -4.589, 16.616], [-18.393, -13.112, 16.619], [-18.793, -9.248, 16.666], [-16.862, -7.087, 16.635], [-14.876, -4.976, 16.572], [-13.081, -2.855, 16.616], [-20.584, -11.393, 16.636], [-18.594, -11.174, 18.56], [-16.722, -8.999, 18.533], [-14.826, -6.909, 18.535], [-12.965, -4.807, 18.54], [-11.081, -2.705, 18.54], [-16.522, -12.948, 18.547], [-14.661, -10.796, 18.55], [-12.762, -8.69, 18.533], [-10.89, -6.574, 18.536], [-9.001, -4.439, 18.547], [-16.614, -10.994, 20.435], [-14.739, -8.868, 20.435], [-12.864, -6.743, 20.435], [-10.988, -4.617, 20.435], [-18.49, -13.12, 20.435], [-18.692, -9.223, 20.435], [-16.817, -7.097, 20.435], [-14.942, -4.971, 20.435], [-13.066, -2.845, 20.435], [-20.567, -11.348, 20.435], [-18.591, -11.171, 22.381], [-16.716, -9.045, 22.381], [-14.84, -6.92, 22.381], [-12.965, -4.794, 22.381], [-11.09, -2.668, 22.381], [-16.513, -12.943, 22.381], [-14.638, -10.817, 22.381], [-12.762, -8.691, 22.381], [-10.887, -6.565, 22.381], [-9.012, -4.44, 22.381]]}, "run_times": ["search of a film's placings with PET-MAD (112 atoms): 76 s on 16 vCPUs (AMD EPYC).", "r²SCAN+rVV10 relaxation of a slab, 5 runs (40 to 112 atoms): 67 to 451 s each on 16 vCPUs (AMD EPYC).", "r²SCAN+rVV10 levels of a slab (112 atoms): 79 s on 16 vCPUs (AMD EPYC)."]}